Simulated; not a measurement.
{"material": "amorphous As₂Te₃", "nominal_atomic_percent": {"As": 40.0, "Te": 60.0}, "how_its_cells_were_made": "A learned potential (a NEP) cooled 6 melts of about 100 atoms (starting temperature 1200 K) at 0.7 K/ps, under 0.3 GPa, and another, PET-MAD, annealed them. VASP, in r²SCAN+rVV10 without spin, then relaxed each glass's atoms and volume at 0 K. The melts were cooled under a load, which was chosen to bring six trial glasses near their measured densities. So fast a quench leaves more disorder than a real glass has, and the composition may really crystallise or unmix.", "cell": "Number 4 of 6. One cell's values scatter about the glass's.", "atoms_in_the_cell": {"As": 40, "Te": 60}, "structure": {"method": "A learned potential's quench, last relaxed in r²SCAN+rVV10 by our DFT code.", "cubic_cell_side_angstrom": 14.972, "positions_angstrom": {"As": [[2.98, 3.54, 8.59], [11.89, 7.85, 8.0], [0.0, 5.79, 11.25], [11.35, 11.28, 3.24], [14.22, 3.28, 2.61], [14.44, 2.98, 5.94], [3.51, 13.01, 5.73], [9.58, 11.91, 6.31], [4.96, 7.68, 7.82], [1.33, 11.89, 5.07], [2.47, 9.46, 9.38], [10.22, 13.45, 2.68], [7.36, 5.71, 1.51], [0.92, 2.23, 9.12], [9.71, 6.44, 13.49], [5.66, 12.45, 13.24], [4.1, 1.42, 7.91], [0.92, 1.15, 6.9], [1.32, 6.64, 7.44], [5.77, 2.03, 9.6], [3.0, 7.05, 9.24], [0.23, 2.02, 12.61], [14.84, 1.05, 14.85], [3.87, 9.82, 7.34], [10.64, 7.54, 0.54], [12.78, 6.72, 11.96], [13.61, 14.65, 9.63], [6.46, 8.15, 9.76], [13.55, 11.71, 2.17], [5.71, 11.82, 9.21], [12.87, 2.17, 0.8], [7.68, 0.57, 9.01], [2.68, 11.06, 2.24], [0.29, 12.25, 7.35], [8.46, 2.09, 7.19], [7.28, 6.84, 13.81], [12.93, 9.06, 11.25], [12.4, 4.08, 14.27], [14.11, 14.45, 7.24], [4.81, 10.4, 1.17]], "Te": [[2.37, 13.08, 8.71], [5.68, 11.7, 4.78], [7.87, 10.27, 9.15], [3.35, 0.12, 4.14], [12.35, 12.33, 9.63], [10.91, 2.4, 8.16], [6.03, 13.45, 2.28], [9.89, 13.11, 8.65], [5.64, 13.77, 10.98], [8.26, 11.97, 1.59], [4.2, 8.14, 14.85], [8.45, 8.06, 1.94], [10.95, 13.94, 14.3], [7.21, 9.44, 13.25], [0.66, 13.43, 10.91], [2.05, 8.64, 5.85], [13.66, 13.83, 13.86], [2.51, 4.55, 6.23], [9.12, 14.13, 4.9], [12.13, 2.57, 12.07], [11.04, 10.06, 14.67], [5.93, 5.91, 5.44], [9.82, 4.28, 0.05], [1.63, 4.32, 1.89], [9.39, 14.16, 12.06], [3.09, 11.67, 13.37], [6.37, 5.35, 11.86], [12.86, 6.45, 5.94], [11.09, 3.21, 3.66], [4.8, 6.45, 2.01], [9.64, 3.3, 11.01], [5.23, 9.15, 3.5], [1.54, 7.79, 12.06], [10.26, 5.54, 4.91], [2.56, 0.71, 12.32], [9.7, 9.96, 12.21], [14.9, 13.59, 3.58], [11.39, 6.02, 9.88], [13.92, 5.82, 2.29], [3.71, 5.08, 12.79], [3.82, 2.46, 1.53], [8.08, 1.53, 12.58], [5.06, 1.86, 5.49], [0.63, 4.46, 13.51], [8.83, 7.12, 8.24], [7.55, 4.3, 3.79], [14.62, 9.44, 13.24], [12.08, 11.51, 5.74], [14.24, 9.45, 3.26], [12.08, 1.52, 5.67], [2.03, 13.0, 0.57], [5.89, 14.67, 14.58], [7.25, 4.01, 8.61], [7.84, 7.9, 5.77], [4.35, 2.48, 13.76], [14.23, 8.81, 8.95], [4.47, 9.67, 11.07], [1.38, 8.89, 1.52], [14.08, 4.0, 8.32], [6.63, 13.73, 7.43]]}}, "density": {"method": "The volume that VASP's r²SCAN+rVV10 gave after the learned potential's quench.", "known_error": "It was about 4% under the measured density in 32 chalcogenide glasses and films.", "g_per_cm3": 5.27}, "thermal_conductivity": {"method": "Calculated by the harmonic theory of Allen and Feldman, in r²SCAN+rVV10 without spin, by our plane-wave PAW DFT code. That relaxed the cell's atoms again at its volume, to 0.003 eV/Å, and found its force constants by perturbation theory, at 300 eV and Γ. They were interpolated to 4×4×4 wavevectors, with the long-ranged forces of the Born charges. A mode's diffusivity sums its couplings to the others by the heat flux, and we gave that sum's delta function a Gaussian's standard deviation of 0.3 meV, which is four spacings of the lower half of the modes. The modes have Bose–Einstein statistics, and the structure is frozen at every temperature. Anharmonicity, the long free paths of sound waves, any electrons' heat and a film's interfaces are left out.", "known_error": "It usually reads low, and it failed its check on changes. For about 35 chalcogenide glasses and films at room temperature, it gave a median of about 0.75 of the measured value, and 0.6 to 1.15 for eight in ten. Most bulk selenides read about 0.7, as did Ge₂Sb₂Te₅, the best-measured film, while one laboratory's films and two Te-rich glasses mostly read high. It followed the changes among bulk Ge–Ga–Se glasses, but among like tellurides it did worse than assuming none. Other temperatures are unchecked, and many such glasses soften or crystallise below 600 K.", "at_300_k_w_per_m_k": 0.118, "along_x_y_and_z_at_300_k_w_per_m_k": [0.148, 0.102, 0.104], "by_temperature_w_per_m_k": {"100 K": 0.112, "150 K": 0.116, "200 K": 0.117, "250 K": 0.118, "300 K": 0.118, "400 K": 0.118, "500 K": 0.119, "600 K": 0.119}}, "dielectric_response": {"method": "Perturbation theory in r²SCAN+rVV10 by our DFT code, on one shifted k-point, with the ions' part from the harmonic modes at Γ. One soft mode can dominate that part in a cell.", "known_error": "These weren't checked against measurements, and defect levels in a quenched cell's gap can inflate them. In 99 chalcogenide cells the electronic constant was a median 6% above that of a method in VASP, and the static one 9%. In this cell, the program warned that the k-points may be too few for this response.", "electronic_dielectric_constant": 16.0, "static_dielectric_constant": 28.1, "mean_born_charges_e": {"As": 0.72, "Te": -0.48}}, "run_times": ["r²SCAN+rVV10 relaxation, perturbation theory with a field and Allen–Feldman sums in our DFT code (100 atoms): 2,718 s on 16 vCPUs (AMD EPYC)."]}